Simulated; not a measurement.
{"formula": "HfGeAs", "space_group": "P4/nmm", "property": "orbital make-up of the electronic states", "method": {"name": "r²SCAN, with Löwdin's projections of the states", "program": "our DFT code", "known_error": "In our tests on 61 crystals, our DFT code and VASP agreed within 0.05 eV on a centre and 1 point on a share nine times in ten, but another choice of orbitals often changes a share by 10 to 60% of itself, and typically moves a centre by 0.1 eV, or by 0.3 for an early metal's d and 0.7 for a metal's p."}, "notes": ["Our DFT code projects the states on free atoms' orbitals, made orthogonal by Löwdin's method, and our own script averages over energy, so counts and shares are approximate.", "A shell's centre is the mean energy of the middle 80% of its filled states, over all its element's atoms, and its marks are the means around their 10% and 90% points. Its count includes its share of the bonds, so a formally empty shell has one too.", "Energies are from the Fermi level, and states are counted down to −17 eV. A shell may have gaps between its marks, so its centre is a mean and needn't be a level. Weight in a distant band can pull a mark far out, and the centre too.", "Densities of states are of both spins, and are converged to about 5%, except beside narrow peaks and in dips. Those at the Fermi level are averaged over about 0.1 eV, so beside a steep edge they take in its tail.", "The rest of the states lies in shells that aren't named, such as most elements' outer s, or in no orbital, as between the atoms. Most metals' empty p shells aren't projected on, so their neighbours' counts and shares take in part of that weight.", "These states are calculated without spin–orbit coupling, which would split Hf 5d."], "structure": {"origin_choice": 2, "cell": {"a": 3.657, "c": 8.279}, "sites": [["Hf", "2c", 0.25, 0.25, 0.2701], ["Ge", "2a", 0.75, 0.25, 0], ["As", "2c", 0.25, 0.25, 0.6172]], "relaxed_in": "r²SCAN", "starting_structure": "a calculated one from the Alexandria database"}, "values": {"filled_shells": {"Hf 5d": {"electrons_per_atom": 3.1, "centre_eV": null, "lower_mark_eV": null, "upper_mark_eV": -0.6}, "Ge 4s": {"electrons_per_atom": 1.3, "centre_eV": -8.71, "lower_mark_eV": -12.1, "upper_mark_eV": -3.5}, "Ge 4p": {"electrons_per_atom": 2.8, "centre_eV": null, "lower_mark_eV": null, "upper_mark_eV": -0.9}, "As 4s": {"electrons_per_atom": 1.6, "centre_eV": -10.72, "lower_mark_eV": -12.1, "upper_mark_eV": -7.6}, "As 4p": {"electrons_per_atom": 3.6, "centre_eV": -2.75, "lower_mark_eV": -5.2, "upper_mark_eV": -0.9}}, "states_at_the_fermi_level_per_eV_per_atom": 0.31, "mean_states_per_eV_per_atom_in_ranges_from_the_fermi_level": {"−1.5 to 0 eV": 0.54, "−0.3 to 0 eV": 0.34, "0 to 0.3 eV": 0.3, "0 to 1.5 eV": 0.23}, "shares_at_the_fermi_level_percent": {"Hf 5d": 39, "As 4p": 32, "Ge 4p": 21, "Ge 4s": 3, "As 4s": 2, "the rest": 4}, "states_at_the_fermi_level_per_eV_per_atom_of_its_element": {"Hf 5d": 0.36, "Ge 4s": 0.029, "Ge 4p": 0.2, "As 4s": 0.015, "As 4p": 0.3}}, "ground_state": {"method": "r²SCAN", "program": "our DFT code", "energy_above_hull_meV_per_atom": 54, "magnetic_order": "none"}, "notes_on_the_results": {"notes": ["Part of Hf 5d lies far down, among the s bands, which pull its lower mark down to −8.7 eV, and can pull its centre too, which comes out at −2.69 eV, so neither is given as a value.", "Part of Ge 4p lies far down, among the s bands, which pull its lower mark down to −9.4 eV, and can pull its centre too, which comes out at −3.59 eV, so neither is given as a value.", "Within 1.5 eV of the Fermi level the density of states, per eV and atom and averaged over about 0.1 eV, is highest (0.83) at the lower end of that range. Within 1.5 eV of the Fermi level it is lowest (0.098) at +1.40 eV."]}, "run_times": {"this_property": ["Our DFT code, r²SCAN single point with density of states (6 atoms, 500 k-points, 2,592-point k-mesh for the density of states): 40 s on 4 vCPUs (Intel Xeon)."]}}